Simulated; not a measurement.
{"formula": "Sc4N", "space_group": "C2/c", "property": "electric field gradients and quadrupole couplings", "method": {"name": "r²SCAN", "program": "dft", "known_error": "In our tests on 74 crystals, none a known magnet or with a U, 83 quadrupole couplings lay typically 10% from the measured ones, but small ones can be far off, and in four salts with nearly degenerate d orbitals Fe's Mössbauer splittings were mostly 1.6 to 3 times too large."}, "notes": ["The gradients are for atoms at rest. Vzz is the tensor's principal value of largest size. A coupling is the size of eQVzz/h, for the isotope's tabulated quadrupole moment Q (Stone, IAEA, INDC(NDS)-0833, 2021). A site's number counts its element's sites in the structure's order.", "The gradients are those of the magnetic state, whose order, uneven filling of the orbitals or slight distortion can give a site a gradient or an asymmetry that the structure's symmetry forbids. Where it makes a site's atoms differ, the largest is given. An NQR line leaves out the hyperfine field of that order, which would split it."], "caution": "Some of these results are doubtful; see the notes after them.", "structure": {"cell": {"a": 6.4, "b": 12.901, "c": 5.718, "beta": 122.88}, "sites": [["Sc", "8f", 0.2287, 0.0585, 0.2159], ["Sc", "8f", 0.241, 0.1824, 0.7432], ["N", "4e", 0, 0.936, 0.25]], "relaxed_in": "r²SCAN", "starting_structure": "a calculated one from the Alexandria database"}, "values": {"sites": {"Sc1": {"Vzz_1e21_V_per_m2": 3.38, "asymmetry": 0.39, "isotope": "45Sc", "quadrupole_coupling_size_MHz": 18.0, "highest_NQR_line_MHz": 3.79}, "Sc2": {"Vzz_1e21_V_per_m2": -3.44, "asymmetry": 0.16, "Vzz_axis": "towards a neighbouring N", "isotope": "45Sc", "quadrupole_coupling_size_MHz": 18.3, "highest_NQR_line_MHz": 3.91}, "N": {"Vzz_1e21_V_per_m2": 0.49, "asymmetry": 0.43, "isotope": "14N", "quadrupole_coupling_size_MHz": 0.244, "highest_NQR_line_MHz": 0.209}}}, "ground_state": {"method": "r²SCAN", "program": "dft", "energy_above_hull_meV_per_atom": 99, "magnetic_order": "antiferromagnetic"}, "notes_on_the_results": {"notes": ["At N, a coarser mesh of k-points may change the gradient by up to a quarter, or by 0.04 × 10²¹ V/m² where it is small.", "The remaining notes are on the crystal's structure and ground state.", "DFT often gives a metal weak moments that the real one lacks, so this one's may not be real.", "In its magnetic order, a distortion strains the crystal by up to 0.6% and shifts atoms by up to 0.01 Å, which is averaged out in the structure that is given."]}, "run_times": {"this_property": ["r²SCAN single point with electric field gradients, 2 runs (20 atoms, spin-polarised): 3.4 min (240 k-points) and 7.6 min (528 k-points) on 16 vCPUs (AMD EPYC)."]}}